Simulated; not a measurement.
{"formula": "Zr3GeO8", "space_group": "I-42m", "property": "surface energy and band edges", "of": {"face": "(1 1 2)", "terminations": ["2 O, with O at 0.09 Å beneath it as cut", "O, with O at 0.43 Å and 2 O at 0.64 Å beneath it as cut"]}, "method": {"name": "r²SCAN on a slab, with HSE06 for the band edges that are marked so", "program": "dft", "known_error": "In our tests on ten faces, ionisation energies were on average 0.4 eV off in HSE06 and 0.8 in r²SCAN, and up to 1.1 and 1.7 too low (MgO), and seven faces' affinities 0.3 and 0.4 eV off on average, and up to 0.9 and 1.2; the surface energy is untested."}, "notes": ["The band edges are the crystal's own, and leave out the face's states in the gap, which either side may hold.", "The cut breaks 13.4 Zr–O (2.05 to 2.46 Å) and 2.2 Ge–O (1.78 Å) bonds per nm², for the two new faces together.", "The slab's two sides differ, so its energy and stress are their means, and any pair of numbers is in the order of the terminations.", "The slab is bare and stoichiometric. A learned potential (PET-OMat) chose its cut and starting positions, from which r²SCAN relaxed it, with its middle held. A reconstruction may have been missed.", "The remaining notes are on the crystal's structure and ground state.", "The gap in r²SCAN is typically 20 to 30% too narrow, by our tests."], "values": {"mean_surface_energy_J_per_m2": 1.44, "ionisation_energy_eV": [8.29, 7.45], "electron_affinity_eV": [3.7, 2.85], "ionisation_energy_hse06_eV": [9.07, 8.15], "electron_affinity_hse06_eV": [3.35, 2.43], "filled_surface_states_above_valence_top_eV": 0.96, "empty_surface_states_below_conduction_bottom_eV": 0.19, "mean_tensile_surface_stress_averaged_over_directions_N_per_m": 2.8, "outer_atoms_move_out_from_slab_middle_A": [{"O": 0.0}, {"O": -0.14}]}, "structure": {"cell": {"a": 5.015, "c": 10.493}, "sites": [["Zr", "2a", 0, 0, 0], ["Zr", "4d", 0, 0.5, 0.25], ["Ge", "2b", 0, 0, 0.5], ["O", "8i", 0.1961, 0.1961, 0.1598], ["O", "8i", 0.2132, 0.2132, 0.4113]], "relaxed_in": "r²SCAN", "starting_structure": "a measured one from the Crystallography Open Database", "slab": {"atoms": 72, "thickness_A": 17.6, "surface_cell": {"a": 6.33, "b": 7.09, "gamma": 90.0}}}, "ground_state": {"method": "r²SCAN", "program": "dft", "energy_above_hull_meV_per_atom": 2, "magnetic_order": "none"}, "notes_on_the_results": {"notes": ["Relaxing forms new Ge–O bonds of 1.93 Å in place of severed ones."]}, "run_times": {"this_property": ["The learned potential PET-OMat, first guess at the structure, which DFT may not use (12 atoms): 7 s on 4 vCPUs (AMD EPYC).", "The learned potential PET-OMat, screening and relaxations of candidate slabs, 3 runs (at most 128 atoms): from 2.4 min (1 face) to 9.8 min (12 faces) on 16 vCPUs (AMD EPYC), summing to 15 min.", "r²SCAN single point, 9 runs: from 4 s (12 atoms, 80 k-points) to 33 s (36 atoms, 16 k-points, cell with vacuum) on 4 vCPUs (AMD EPYC), summing to 2.3 min.", "r²SCAN single point, 6 runs (cell with vacuum): from 17 s (48 atoms, 12 k-points) to 94 s (72 atoms, 12 k-points) on 16 vCPUs (AMD EPYC), summing to 5.0 min.", "r²SCAN relaxation in a fixed cell, 6 runs (cell with vacuum): from 19 s (24 atoms, 16 k-points, 4 steps) to 5.1 min (60 atoms, 12 k-points, 11 steps) on 16 vCPUs (AMD EPYC), summing to 14 min.", "r²SCAN single point with band energies, 3 runs (cell with vacuum): from 25 s (36 atoms, 16 k-points, bands at 24 k-points) to 4.0 min (60 atoms, 16 k-points, bands at 29 k-points) on 16 vCPUs (AMD EPYC), summing to 6.2 min.", "r²SCAN single point with band energies (12 atoms, 75 k-points, bands at 1 k-point): 3 s on 4 vCPUs (AMD EPYC).", "HSE06 single point with band energies (12 atoms, 75 k-points, bands at 4 k-points): 88 s on 16 vCPUs (Intel Xeon).", "HSE06 single point, 3 runs (cell with vacuum): from 66 s (24 atoms, 9 k-points) to 3.4 min (48 atoms, 4 k-points) on 16 vCPUs, summing to 6.9 min.", "Together these used 13 vCPU-hours.", "These runs were for 3 cuts of its faces together."]}}